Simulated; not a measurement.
{"formula": "AgCuZnSnTe4", "space_group": "I-4", "property": "point defect", "of": {"defect": "Tb on Ag's site"}, "method": {"name": "HSE06 supercell at one k-point, with the atoms held where r²SCAN+rVV10 left them after a search in PBEsol, and corrected for its size, with the 4f electrons of Tb held in the core, as many as Tb³⁺ has", "program": "VASP 6.6.1, with our DFT code for the band gap and the permittivities, our DFT code for the step to the valence-band top, and pydefect 0.10.1 for the correction", "known_error": "This sort of defect wasn't checked systematically, but donors' levels deeper than 0.1 eV were 0.3 eV from measured ones on average, and anion vacancies' 0.5 eV; any level at which the 4f shell of Tb gains or loses an electron is missing, and so is any charge that needs one; those tests had no host whose gap r²SCAN closes. Any check of this hybrid's levels against measurement, here or in the notes, used r²SCAN's step from the supercell's highest filled level to the valence-band top. None was repeated with the hybrid's own step, which is used here. That step is calculated in our DFT code, and is taken to be the same in VASP."}, "notes": ["Charges from +2 to 0 were calculated, in a supercell of 48 atoms whose images lie 11.6 Å apart. There, at one mean-value k-point, away from Γ, VASP relaxed ten defect structures with PBEsol, and then, with r²SCAN+rVV10, the best at each charge that the defect held. A relaxation stops, often at its first step in the second functional, once it is predicted to gain under 4 meV more in the first or 8 meV in the second, and that gain is counted. One that runs out of steps may have up to 50 meV left. The size correction (after Kumagai and Oba) uses a static permittivity of 10.8 to 11.4 by axis, from our DFT code's perturbation theory with r²SCAN. That functional gives this crystal next to no gap, so the permittivity is a rough one, from a coarse k-mesh that avoids the points of high symmetry, and with the response to a field in HSE06.", "Only the nearest neighbours are listed, so longer bonds may be left out.", "The remaining notes are on the crystal's structure and ground state.", "r²SCAN+rVV10 puts Cu's and Ag's filled d levels too high, so such a compound's gap is typically 0.6 to 1.1 eV too narrow, and can close."], "values": {"host_band_gap_eV": 0.44, "stable_charges": [2, 0], "further_charges_may_be_stable": true, "transition_levels": [{"charges": "+2/0", "above_valence_band_eV": 0.25, "below_conduction_band_eV": 0.19}]}, "structure": {"cell": {"a": 6.198, "c": 12.423}, "sites": [["Ag", "2a", 0, 0, 0], ["Cu", "2b", 0, 0, 0.5], ["Zn", "2c", 0, 0.5, 0.25], ["Sn", "2d", 0, 0.5, 0.75], ["Te", "8g", 0.2263, 0.2468, 0.3807]], "relaxed_in": "r²SCAN+rVV10", "starting_structure": "a calculated one from the Open Quantum Materials Database"}, "ground_state": {"method": "r²SCAN+rVV10", "program": "our DFT code", "energy_above_hull_meV_per_atom": 26, "magnetic_order": "none"}, "notes_on_the_results": {"notes": ["VASP then ran HSE06 on three of the defect's structures and on the perfect cell, with the atoms held. Those are the states that were stable in r²SCAN or might become so, and the hybrid hasn't tested any other charge. The valence-band top is the perfect cell's highest level, moved by HSE06's own step from its k-point to the true top, and the gap of 0.4 eV is HSE06's by our DFT code. Spin–orbit coupling is left out, and may narrow that gap by up to a few tenths of an eV. The step from the perfect cell's highest filled level to the valence-band top is 0.40 eV, by two HSE06 runs in our DFT code on r²SCAN+rVV10's structures: the perfect supercell at its one k-point, and the crystal's own cell on a k-mesh. Having only one k-point shifts that level, usually downwards through the exact exchange, and counting the step from it cancels that error.", "As the Fermi level rises through the gap, the defect's charge goes from +2 to 0. (+2/0) lies 0.25 eV above the valence-band top and 0.19 eV below the conduction-band bottom. It takes more than one electron at once (negative U), and there the charge +1 lies 0.15 eV higher. No negative state was found to be stable in the gap.", "Counting from the valence-band top, the study from r²SCAN+rVV10's energies, in the same gap, has (+2/0) at 0.22 eV.", "At a charge of +2, it has 4 Te at 2.93 Å, where Ag had 4 Te at 2.75 Å. At a charge of 0, it has 5 Te at 2.93 to 3.14 Å and 1 Cu at 3.30 Å, where Ag had 4 Te at 2.75 Å, and lies 1.1 Å off the site, and one Te atom has moved 0.9 Å towards the defect's site.", "The 4f electrons of Tb are held in the core, so any band edge, level or trapping that they would bring is left out. No run was made at a negative charge, since the search stops where PBEsol shows no level of the defect's own for more electrons, so such a state isn't ruled out. That near the valence-band top, and at so high a charge, (+2/0) may not lie in the gap at all, given the error of the correction for the cell's size."]}, "run_times": {"this_property": ["Our DFT code, r²SCAN single point, 2 runs (8 atoms): 9 s (36 k-points) and 49 s (432 k-points) on 4 vCPUs (Intel Xeon).", "Our DFT code, r²SCAN single point with band energies, 3 runs (8 atoms): from 30 s (75 k-points, bands at 4 k-points) to 54 s (200 k-points, bands at 143 k-points) on 4 vCPUs, summing to 1.9 min.", "Our DFT code, r²SCAN single point with band energies (8 atoms, 200 k-points, bands at 476 k-points): 4 s on one H100 GPU.", "Our DFT code, HSE06 single point with band energies, 2 runs (8 atoms, 75 k-points): 65 s (bands at 3 k-points) and 1.9 min (bands at 2 k-points) on 16 vCPUs (AMD EPYC).", "Our DFT code, HSE06 single point (8 atoms, 75 k-points): 60 s on 16 vCPUs (Intel Xeon 6975P-C).", "Our DFT code, r²SCAN DFPT permittivity and Born charges with their ground state, stopped by an error (8 atoms, 32 k-points): 14 s on 16 vCPUs (AMD EPYC).", "Our DFT code, HSE06 DFPT permittivity and Born charges with their ground state (8 atoms, 32 k-points): 26 min on 16 vCPUs (Intel Xeon 6975P-C).", "Our DFT code, r²SCAN DFPT Γ-point phonons with their ground state (8 atoms, 32 k-points): 63 min on 4 vCPUs (Intel Xeon 6975P-C).", "pydefect, finite-size charge corrections, 11 runs: 2 to 3 s each on 4 vCPUs, summing to 31 s.", "Our DFT code, HSE06 single point of the perfect supercell for the step to the valence-band top (48 atoms, 1 k-point): 42 s on 16 vCPUs (Intel Xeon).", "Our DFT code, HSE06 single point with band edges for the step to the valence-band top (8 atoms, 100 k-points): 57 s on 16 vCPUs (Intel Xeon).", "Its runs, timed or not, include those on the perfect crystal, and the semilocal search for the defect's structures."]}}